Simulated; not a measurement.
{"formula": "Mn24Fe5", "space_group": "Fmm2", "property": "orbital make-up of the electronic states", "method": {"name": "r²SCAN, with Löwdin's projections of the states", "program": "our DFT code", "known_error": "In our tests on 61 crystals, our DFT code and VASP agreed within 0.05 eV on a centre and 1 point on a share nine times in ten, but another choice of orbitals often changes a share by 10 to 60% of itself, and typically moves a centre by 0.1 eV, or by 0.3 for an early metal's d and 0.7 for a metal's p."}, "notes": ["Our DFT code projects the states on free atoms' orbitals, made orthogonal by Löwdin's method, and our own script averages over energy, so counts and shares are approximate.", "A shell's centre is the mean energy of the middle 80% of its filled states, over all its element's atoms, and its marks are the means around their 10% and 90% points. Its count includes its share of the bonds, so a formally empty shell has one too.", "Energies are from the Fermi level, and states are counted down to −12 eV. A shell may have gaps between its marks, so its centre is a mean and needn't be a level. Weight in a distant band can pull a mark far out, and the centre too.", "Densities of states are of both spins, and are converged to about 5%, except beside narrow peaks and in dips. Those at the Fermi level are averaged over about 0.1 eV, so beside a steep edge they take in its tail.", "The rest of the states lies in shells that aren't named, such as most elements' outer s, or in no orbital, as between the atoms. Most metals' empty p shells aren't projected on, so their neighbours' counts and shares take in part of that weight.", "The remaining notes are on the crystal's structure and ground state.", "r²SCAN puts the magnetic metals Cr, Fe and Co too low in energy beside many of their compounds, so one that has been made can seem unstable, most of all where that element is among its competing phases.", "r²SCAN can give a metal moments that are too large, or that the real one lacks, and can choose the wrong order.", "r²SCAN's large moments on Mn made several metals' volumes over 5% too large in our tests."], "caution": "The crystal's structure or ground state is in some doubt; see the notes after the results.", "structure": {"cell": {"a": 13.152, "b": 13.225, "c": 9.117}, "sites": [["Mn", "8c", 0, 0.0913, 0], ["Mn", "8c", 0, 0.1471, 0.2648], ["Mn", "8d", 0.0935, 0, 0.4576], ["Mn", "8d", 0.1446, 0, 0.1944], ["Mn", "16e", 0.098, 0.1847, 0.8212], ["Mn", "16e", 0.1586, 0.2009, 0.0893], ["Mn", "16e", 0.1878, 0.0975, 0.6404], ["Mn", "16e", 0.1995, 0.1604, 0.3742], ["Fe", "4a", 0, 0, 0.7216], ["Fe", "8c", 0, 0.1654, 0.5544], ["Fe", "8d", 0.1739, 0, 0.9133]], "relaxed_in": "r²SCAN", "starting_structure": "a calculated one from the Alexandria database"}, "values": {"filled_shells": {"Mn 3d": {"electrons_per_atom": 5.7, "centre_eV": -3.0, "lower_mark_eV": -4.5, "upper_mark_eV": -1.0}, "Fe 3d": {"electrons_per_atom": 6.7, "centre_eV": -2.56, "lower_mark_eV": -4.5, "upper_mark_eV": -0.5}}, "states_at_the_fermi_level_per_eV_per_atom": 0.82, "mean_states_per_eV_per_atom_in_ranges_from_the_fermi_level": {"−1.5 to 0 eV": 0.86, "−0.3 to 0 eV": 0.86, "0 to 0.3 eV": 0.58, "0 to 1.5 eV": 1.02}, "shares_at_the_fermi_level_percent": {"Mn 3d": 59, "Fe 3d": 21, "the rest": 20}, "states_at_the_fermi_level_per_eV_per_atom_of_its_element": {"Mn 3d": 0.58, "Fe 3d": 1.01}}, "ground_state": {"method": "r²SCAN", "program": "our DFT code", "energy_above_hull_meV_per_atom": 120, "magnetic_order": "antiferromagnetic", "kind_of_order_is_decided_in_this_method": false}, "notes_on_the_results": {"notes": ["Within 1.5 eV of the Fermi level the density of states, per eV and atom and averaged over about 0.1 eV, is highest (1.32) at +1.40 eV. Within 1.5 eV of the Fermi level it is lowest (0.47) at +0.25 eV.", "The remaining notes are on the crystal's structure and ground state.", "The crystal's relaxation began in space group I-43m with 29 atoms in the primitive cell, and didn't keep that symmetry.", "The magnetic order is undecided, since the lowest states are too close to rank with confidence.", "A non-collinear magnetic order, of which none was calculated, is likely to be lower."]}, "run_times": {"this_property": ["Our DFT code, r²SCAN single point with density of states (58 atoms, 4×4×4 k-mesh, 392-point k-mesh for the density of states, spin-polarised): 27 min on 16 vCPUs (AMD EPYC)."]}}